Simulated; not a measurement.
{"formula": "KSi2P3", "space_group": "C2/c", "property": "point defect", "of": {"defect": "Ba on K's site", "site": ["K", "8f", 0.1703, 0.4371, 0.432]}, "method": {"name": "r²SCAN supercell at one k-point, searched from several starting structures in PBEsol, corrected for its size, and set against HSE06's band edges", "program": "VASP 6.6.1, with our DFT code for the band edges and the permittivity, and pydefect 0.10.1 for the correction", "known_error": "Twenty donors' levels were 0.15 eV from measured ones on average, but the seven deeper than 0.1 eV were 0.4 off and the worst 1.4; formation energies were 0.5 eV off for Schottky and Frenkel pairs, nearly all in halides, and a like calculation of neutral oxygen vacancies was 0.8 eV off."}, "notes": ["Charges from +1 to −1 were calculated, in a supercell of 96 atoms whose images lie 10.2 Å apart. There, at one mean-value k-point, away from Γ, VASP relaxed eleven defect structures with PBEsol, and then, with r²SCAN, the best at each charge that the defect held. A relaxation stops, often at its first step in the second functional, once it is predicted to gain under 4 meV more in the first or 8 meV in the second, and that gain is counted. One that runs out of steps may have up to 50 meV left. The size correction (after Kumagai and Oba) uses a static permittivity of 8.9 to 11.3 by axis. Of two sites it is on the one that is lowest at a charge of +1, by 0.06 eV in PBEsol. Its other charges were started only there, and on another site its levels may differ.", "Only the nearest neighbours are listed, so longer bonds may be left out.", "The remaining notes are on the crystal's structure and ground state.", "The gap in r²SCAN is typically 20 to 30% too narrow, by our tests."], "caution": "Some of these results are doubtful; see the notes after them.", "structure": {"cell": {"a": 10.17, "b": 10.169, "c": 21.15, "beta": 96.91}, "sites": [["K", "8f", 0.0791, 0.1877, 0.0678], ["K", "8f", 0.1703, 0.4371, 0.432], ["Si", "4e", 0, 0.0605, 0.25], ["Si", "4e", 0, 0.5643, 0.25], ["Si", "8f", 0.0311, 0.1876, 0.874], ["Si", "8f", 0.2191, 0.4376, 0.6265], ["Si", "8f", 0.2481, 0.1876, 0.75], ["P", "8f", 0.0786, 0.3129, 0.5637], ["P", "8f", 0.1019, 0.4306, 0.185], ["P", "8f", 0.1155, 0.0554, 0.6838], ["P", "8f", 0.1345, 0.1942, 0.3151], ["P", "8f", 0.1487, 0.3197, 0.8162], ["P", "8f", 0.1719, 0.0624, 0.9364]], "relaxed_in": "r²SCAN", "starting_structure": "a measured one from the Crystallography Open Database"}, "values": {"host_band_gap_eV": 1.68, "stable_charges": [1, 0], "further_charges_may_be_stable": true, "transition_levels": [{"charges": "+1/0", "above_valence_band_eV": 1.64, "below_conduction_band_eV": 0.04, "kind": "shallow donor"}], "formation_energy_with_fermi_level_at_valence_band_top_eV": {"+1": -1.27, "0": 0.37}, "formation_energy_with_fermi_level_in_mid_gap_eV": -0.43, "growth_for_these_energies": {"favours_the_defect": "most", "chemical_potentials_from_elements_at_0_K_eV": {"Ba": -2.75, "K": -1.49}, "in_equilibrium_with": ["solid BaSiP₂ from Alexandria", "solid BaSi₂P₂ (structure by analogy)", "solid BaSi₇P₁₀ from OQMD"]}}, "ground_state": {"method": "r²SCAN", "program": "our DFT code", "energy_above_hull_meV_per_atom": 0, "magnetic_order": "none"}, "notes_on_the_results": {"notes": ["Aligned by the mean electrostatic potential, HSE06's valence-band top lies 0.31 eV below r²SCAN's, and its conduction-band bottom 0.13 eV above r²SCAN's, whose gap is 1.24 eV with the supercell's settings. Unless it is said below, a deep level stays put while those edges move, so its depth changes by that edge's shift.", "The level (+1/0) is shallow: no deeper state of its electron was found by a search that began in PBEsol, and a hydrogen-like model with a calculated band mass of 0.34 free-electron masses binds it by roughly 0.043 eV.", "At a charge of +1, it has 8 P at 3.28 to 3.52 Å and 2 K at 3.73 Å, where K had 8 P at 3.29 to 3.60 Å and 2 K at 3.60 Å.", "At a charge of −1 the extra electrons spread widely from each of the search's usual starting structures that settled in PBEsol, whose conduction band lies too low. So four distorted starting structures were relaxed again at a k-point where that band lies 0.69 eV higher. None gave a settled structure with those electrons localised in the gap. A DX centre isn't ruled out.", "With the Fermi level less than 1.27 eV above the valence-band top its energy is below zero, so it would form until it had pushed the Fermi level back."]}, "run_times": {"this_property": ["Our DFT code, r²SCAN single point (48 atoms, 15 k-points): 9 s on 16 vCPUs (AMD EPYC).", "Our DFT code, HSE06 single point with band energies (48 atoms, 9 k-points, bands at 1 k-point): 3.2 min on 32 vCPUs (Intel Xeon).", "Our DFT code, r²SCAN single point with band energies (48 atoms, 18 k-points, bands at 4 k-points): 28 s on 4 vCPUs (Intel Xeon 6975P-C).", "Our DFT code, r²SCAN DFPT Γ-point phonons, permittivity and Born charges with their ground state (48 atoms, 24 k-points, further k-points of its own for the field's response): 5.1 min on 16 vCPUs (AMD EPYC).", "pydefect, finite-size charge corrections, 10 runs: 2 s each on 4 vCPUs (AMD EPYC), summing to 20 s.", "Its runs, timed or not, include those on the perfect crystal, and any on an element, but not those behind its hull of competing phases."]}}